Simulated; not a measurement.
{"formula": "K5CuO2Se", "space_group": "P4/mmm", "property": "orbital make-up of the electronic states", "method": {"name": "r²SCAN+rVV10, with Löwdin's projections of the states", "program": "our DFT code", "known_error": "In our tests on 61 crystals, our DFT code and VASP agreed within 0.05 eV on a centre and 1 point on a share nine times in ten, but another choice of orbitals often changes a share by 10 to 60% of itself, and typically moves a centre by 0.1 eV, or by 0.3 for an early metal's d and 0.7 for a metal's p."}, "notes": ["Our DFT code projects the states on free atoms' orbitals, made orthogonal by Löwdin's method, and our own script averages over energy, so counts and shares are approximate.", "A shell's centre is the mean energy of the middle 80% of its filled states, over all its element's atoms, and its marks are the means around their 10% and 90% points. Its count includes its share of the bonds, so a formally empty shell has one too.", "What a shell has below the lowest energy that is counted, as in the 2s bands of N, O and F, is left out, so its count can be short.", "Energies are from the valence-band top, and states are counted down to −12 eV, or −17 for K 3p. A shell may have gaps between its marks, so its centre is a mean and needn't be a level. Weight in a distant band can pull a mark far out, and the centre too.", "The shares of the highest filled and the lowest empty state are means over any states that are degenerate with them. Those within 0.3 eV can differ, since a flatter band nearby can outweigh that state.", "These states are calculated without spin–orbit coupling, which would split Se 4p.", "The remaining notes are on the crystal's structure and ground state.", "r²SCAN+rVV10 puts Cu's and Ag's filled d levels too high, so such a compound's gap is typically 0.6 to 1.1 eV too narrow, and can close."], "caution": "Some of these results are doubtful; see the notes after them.", "structure": {"cell": {"a": 5.233, "c": 8.752}, "sites": [["K", "1a", 0, 0, 0], ["K", "4i", 0, 0.5, 0.2561], ["Cu", "1b", 0, 0, 0.5], ["O", "2g", 0, 0, 0.2966], ["Se", "1c", 0.5, 0.5, 0]], "relaxed_in": "r²SCAN+rVV10", "starting_structure": "a calculated one, made by putting other elements into a structure from the Materials Project or the Crystallography Open Database and relaxing it with the learned potential PET-OMat"}, "values": {"filled_shells": {"K 3p": {"electrons_per_atom": 5.9, "centre_eV": -14.11, "lower_mark_eV": -14.5, "upper_mark_eV": -13.8}, "Cu 3d": {"electrons_per_atom": 9.5, "centre_eV": -1.84, "lower_mark_eV": -3.5, "upper_mark_eV": -0.2}, "O 2p": {"electrons_per_atom": 5.3, "centre_eV": -2.25, "lower_mark_eV": -4.0, "upper_mark_eV": -0.2}, "Se 4p": {"electrons_per_atom": 5.3, "centre_eV": -1.51, "lower_mark_eV": -1.8, "upper_mark_eV": -1.3}}, "shares_within_0.3_eV_of_the_valence_band_top_percent": {"O 2p": 51, "Cu 3d": 45, "Se 4p": 1, "the rest": 4}, "shares_within_0.3_eV_of_the_conduction_band_bottom_percent": {"O 2p": 9, "Cu 3d": 5, "Se 4p": 3, "the rest": 83}, "shares_of_the_highest_filled_state_percent": {"O 2p": 56, "Cu 3d": 41, "the rest": 3}, "shares_of_the_lowest_empty_state_percent": {"O 2p": 10, "the rest": 90}}, "ground_state": {"method": "r²SCAN+rVV10", "program": "our DFT code", "energy_above_hull_meV_per_atom": 0, "magnetic_order": "none"}, "notes_on_the_results": {"notes": ["The highest energy at which K 3p holds most of the states is −13.62 eV, and the next band begins 2.05 eV above that.", "The rest of the states lies in shells that aren't named, such as most elements' outer s, or in no orbital, as between the atoms. At the conduction-band bottom it is so large that the named shells are a poor description. Most metals' empty p shells aren't projected on, so their neighbours' counts and shares take in part of that weight."]}, "run_times": {"this_property": ["Our DFT code, r²SCAN+rVV10 single point with density of states (9 atoms, 75 k-points, 847-point k-mesh for the density of states): 16 s on 16 vCPUs (Intel Xeon)."]}}